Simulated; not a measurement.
{"formula": "TiMo2Se2S4", "space_group": "P3m1", "property": "band gap", "method": {"name": "HSE06, without phonons or spin–orbit coupling, but for the values that name the coupling", "program": "dft", "known_error": "In our tests on 27 semiconductors to which it gave under 1 eV, HSE06 missed the measured gap by 0.2 eV on average."}, "notes": ["The change that spin–orbit coupling makes to the gap is from HSE06 made self-consistent with it."], "caution": "The crystal's structure or ground state is in some doubt; see the notes after the results.", "values": {"band_gap_eV": 0.38, "gap_type": "indirect", "valence_top_at": "Γ", "conduction_bottom_at": "M", "least_direct_gap_eV": 0.93, "least_direct_gap_at": "M", "band_gap_with_spin_orbit_eV": 0.38, "least_direct_gap_with_spin_orbit_eV": 0.92}, "structure": {"cell": {"a": 3.261, "c": 19.383}, "sites": [["Ti", "1a", 0, 0, 0], ["Mo", "1a", 0, 0, 0.3546], ["Mo", "1b", "1/3", "2/3", 0.6716], ["Se", "1b", "1/3", "2/3", 0.0856], ["Se", "1b", "1/3", "2/3", 0.9144], ["S", "1a", 0, 0, 0.5928], ["S", "1a", 0, 0, 0.7505], ["S", "1b", "1/3", "2/3", 0.2758], ["S", "1b", "1/3", "2/3", 0.4335]], "relaxed_in": "r²SCAN+rVV10", "starting_structure": "a calculated one from the Alexandria database"}, "ground_state": {"method": "r²SCAN+rVV10", "program": "dft", "energy_above_hull_meV_per_atom": 106, "band_gap_eV": 0.0, "magnetic_order": "none"}, "notes_on_the_results": {"notes": ["The remaining notes are on the crystal's structure and ground state.", "The ground state's bands, in r²SCAN+rVV10, touch or overlap only slightly, and that functional can close a real gap."]}, "run_times": {"this_property": ["HSE06 single point with band energies, 2 runs (9 atoms, 144 k-points): 45 s (bands at 5 k-points) and 57 s (bands at 7 k-points) on 16 vCPUs (AMD EPYC).", "HSE06 single point (9 atoms, 144 k-points): 24 s on 16 vCPUs (AMD EPYC).", "r²SCAN+SOC single point with band energies (9 atoms, 200 k-points, with a search for the band edges over many further k-points): 11 s on 16 vCPUs (AMD EPYC).", "HSE06+SOC single point with band energies, 2 runs (9 atoms, 144 k-points): 2.5 min (bands at 1 k-point) and 3.2 min (bands at 5 k-points) on 32 vCPUs (AMD EPYC).", "r²SCAN single point, 2 runs (9 atoms): 9 s (98 k-points) and 20 s (576 k-points) on 4 vCPUs (AMD EPYC).", "r²SCAN single point with band energies, 2 runs (9 atoms, 288 k-points): 14 s (bands at 173 k-points) and 20 s (bands at 503 k-points) on 16 vCPUs (AMD EPYC).", "r²SCAN single point with band energies (9 atoms, 288 k-points, bands at 27 k-points): 17 s on 4 vCPUs (AMD EPYC).", "Together these used 3.9 vCPU-hours."]}}